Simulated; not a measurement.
{"formula": "Ca5CuZn4", "space_group": "P4/mmm", "property": "orbital make-up of the electronic states", "method": {"name": "r²SCAN, with Löwdin's projections of the states", "program": "our DFT code", "known_error": "In our tests on 61 crystals, our DFT code and VASP agreed within 0.05 eV on a centre and 1 point on a share nine times in ten, but another choice of orbitals often changes a share by 10 to 60% of itself, and typically moves a centre by 0.1 eV, or by 0.3 for an early metal's d and 0.7 for a metal's p."}, "notes": ["Our DFT code projects the states on free atoms' orbitals, made orthogonal by Löwdin's method, and our own script averages over energy, so counts and shares are approximate.", "A shell's centre is the mean energy of the middle 80% of its filled states, over all its element's atoms, and its marks are the means around their 10% and 90% points. Its count includes its share of the bonds, so a formally empty shell has one too.", "In our tests against measurement (in arXiv:1505.05245 and arXiv:2007.11150), r²SCAN put the d states of Zn and Cd 1.6 to 3.2 eV too high.", "Energies are from the Fermi level, and states are counted down to −12 eV, or −17 for Zn 3d. A shell may have gaps between its marks, so its centre is a mean and needn't be a level. Weight in a distant band can pull a mark far out, and the centre too.", "Densities of states are of both spins, and are converged to about 5%, except beside narrow peaks and in dips. Those at the Fermi level are averaged over about 0.1 eV, so beside a steep edge they take in its tail.", "The empty d shell of Ca is projected on for the shares, and not for the counts.", "The d shell of Ca is wide enough to take in part of the neighbours' states, so its weight at the Fermi level can be too high."], "caution": "Some of these results are doubtful; see the notes after them.", "structure": {"cell": {"a": 3.628, "c": 18.171}, "sites": [["Ca", "1a", 0, 0, 0], ["Ca", "2g", 0, 0, 0.202], ["Ca", "2g", 0, 0, 0.4043], ["Cu", "1d", 0.5, 0.5, 0.5], ["Zn", "2h", 0.5, 0.5, 0.101], ["Zn", "2h", 0.5, 0.5, 0.3025]], "relaxed_in": "r²SCAN", "starting_structure": "a calculated one from the Alexandria database"}, "values": {"filled_shells": {"Cu 3d": {"electrons_per_atom": 9.9, "centre_eV": -2.74, "lower_mark_eV": -3.0, "upper_mark_eV": -2.5}, "Zn 3d": {"electrons_per_atom": 10.0, "centre_eV": -7.17, "lower_mark_eV": -7.3, "upper_mark_eV": -7.1}}, "states_at_the_fermi_level_per_eV_per_atom": 0.66, "mean_states_per_eV_per_atom_in_ranges_from_the_fermi_level": {"−1.5 to 0 eV": 0.52, "−0.3 to 0 eV": 0.69, "0 to 0.3 eV": 0.62, "0 to 1.5 eV": 0.52}, "shares_at_the_fermi_level_percent": {"Ca 3d": 51, "Cu 3d": 1, "the rest": 48}, "states_at_the_fermi_level_per_eV_per_atom_of_its_element": {"Ca 3d": 0.67, "Cu 3d": 0.058, "Zn 3d": 0.006}}, "ground_state": {"method": "r²SCAN", "program": "our DFT code", "energy_above_hull_meV_per_atom": 48, "magnetic_order": "none"}, "notes_on_the_results": {"notes": ["Within 1.5 eV of the Fermi level the density of states, per eV and atom and averaged over about 0.1 eV, is highest (0.83) at −0.35 eV. Within 1.5 eV of the Fermi level it is lowest (0.24) at the lower end of that range.", "The rest of the states lies in shells that aren't named, such as most elements' outer s, or in no orbital, as between the atoms. At the Fermi level it is so large that the named shells are a poor description. Most metals' empty p shells aren't projected on, so their neighbours' counts and shares take in part of that weight."]}, "run_times": {"this_property": ["Our DFT code, r²SCAN single point with density of states, 2 runs (10 atoms, 300 k-points, 1,296-point k-mesh for the density of states): 18 to 24 s each on 16 vCPUs (AMD EPYC).", "Of these, the runs added for the analysis of the shells (methods run: r²SCAN) used 6.4 vCPU-minutes.", "Of these, the runs added for the analysis of the Fermi level (methods run: r²SCAN) used 4.8 vCPU-minutes.", "A calculation may also rest on runs that weren't added for it."]}}